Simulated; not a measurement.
{"formula": "Tl2Nb3Br9", "space_group": "C2/m", "property": "band gap under pressure", "method": {"name": "r²SCAN+rVV10, from cells of slightly less and more volume with the shape and atoms relaxed, at 0 K", "program": "dft", "known_error": "In our tests of r²SCAN on nine mostly stiff crystals without moments, the gap's dE/d ln V was on average 1.0 eV from the measured one and its dE/dP 7 meV per GPa, though a soft crystal's error per GPa can be many times that."}, "notes": ["The slopes leave out spin–orbit coupling, which can change them."], "caution": "Some of these results are doubtful; see the notes after them.", "structure": {"cell": {"a": 11.175, "b": 16.192, "c": 10, "beta": 117.56}, "sites": [["Tl", "8j", 0.097, 0.1541, 0.3353], ["Nb", "4i", 0.3978, 0, 0.1311], ["Nb", "8j", 0.1304, 0.4092, 0.1392], ["Br", "4g", 0, 0.2767, 0], ["Br", "4i", 0.1752, 0, 0.6578], ["Br", "4i", 0.258, 0, 0.3016], ["Br", "8j", 0.0356, 0.3881, 0.3299], ["Br", "8j", 0.1936, 0.2161, 0.6736], ["Br", "8j", 0.2167, 0.1126, 0.9906]], "relaxed_in": "r²SCAN+rVV10", "starting_structure": "a measured one from the Crystallography Open Database"}, "values": {"gap_slope_with_pressure_meV_per_GPa": -41.7, "gap_slope_with_log_volume_eV": 0.87, "least_direct_gap_slope_with_log_volume_eV": 0.79, "hydrostatic_bulk_modulus_GPa": 20.9}, "ground_state": {"method": "r²SCAN+rVV10", "program": "dft", "energy_above_hull_meV_per_atom": 0, "band_gap_eV": 1.08, "band_gap_with_spin_orbit_eV": 1.07, "magnetic_order": "none"}, "notes_on_the_results": {"notes": ["With 2% less and more volume (steps of 0.02 in ln V), and the shape and atoms relaxed, the pressure changes by +0.45 and −0.38 GPa, which is a bulk modulus of 20.9 GPa. Each 1% of volume changes a by 0.03%, b by 0.60% and c by 0.27%, and the angles too.", "The r²SCAN+rVV10 gap changes by −18 meV when squeezed and by +17 meV when stretched, so dE/d ln V is 0.87 eV and dE/dP is −41.7 meV per GPa.", "The least direct gap changes by −16 meV when squeezed and by +15 meV when stretched, so its dE/d ln V is 0.79 eV and its dE/dP is −37.8 meV per GPa.", "A slope of under 1 eV in the volume is within the method's error, so even its sign is unsure.", "The remaining notes are on the crystal's structure and ground state.", "At its size, the gap in r²SCAN+rVV10 is typically 20 to 40% too narrow, by our tests, and can be under half the real one."]}, "run_times": {"this_property": ["r²SCAN+rVV10 relaxation in a fixed cell, 9 runs (28 atoms, 45 k-points): from 15 s (1 step) to 42 s (5 steps) on 16 vCPUs (AMD EPYC), summing to 4.4 min.", "r²SCAN+rVV10 single point with band energies, 3 runs (28 atoms, bands at 48 k-points): from 24 s to 26 s (both of those: 18 k-points) on 16 vCPUs (AMD EPYC), summing to 76 s.", "Together these used 90 vCPU-minutes."]}}